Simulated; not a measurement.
{"formula": "Mn3RhN", "space_group": "Pm-3m", "property": "Bader charges", "method": {"name": "r²SCAN, with Bader's analysis of the density", "program": "our DFT code", "known_error": "In our tests on over 100 crystals, our DFT code's and VASP's mean charges of an element differed by 0.01 e in the median, and by about 0.3 e at most, in perchlorates, where our DFT code's match a calculation with all the electrons."}, "notes": ["A Bader charge is not an oxidation state: in a salt it's usually smaller, and in an alloy it also counts how the atoms share the space.", "Our own script averages the atoms' charges, and gives any maximum of the density on a bond between two like atoms of a non-metal or metalloid to those atoms.", "Electrons between the atoms, as in an electride, count as an atom's unless the density has a maximum there.", "The remaining notes are on the crystal's structure and ground state.", "r²SCAN can give a metal moments that are too large, or that the real one lacks, and can choose the wrong order.", "r²SCAN's large moments on Mn made several metals' volumes over 5% too large in our tests."], "caution": "The crystal's structure or ground state is in some doubt; see the notes after the results.", "values": {"mean_charges_e": {"Mn": 0.91, "Rh": -1.12, "N": -1.62}, "mean_basin_volumes_Å3": {"Mn": 10.4, "Rh": 20.2, "N": 9.2}}, "structure": {"cell": {"a": 3.927}, "sites": [["Mn", "3c", 0, 0.5, 0.5], ["Rh", "1a", 0, 0, 0], ["N", "1b", 0.5, 0.5, 0.5]], "relaxed_in": "r²SCAN", "starting_structure": "a measured one from the Crystallography Open Database"}, "ground_state": {"method": "r²SCAN", "program": "our DFT code", "energy_above_hull_meV_per_atom": 0, "magnetic_order": "antiferromagnetic"}, "notes_on_the_results": {"notes": ["The remaining notes are on the crystal's structure and ground state.", "Learned potentials relaxed some other structures of this formula and put them higher, and DFT didn't calculate them, so one may still be lower.", "In its magnetic order, a distortion strains the crystal by up to 1.2% and shifts atoms by up to 0.06 Å, which is averaged out in the structure that is given."]}, "run_times": {"this_property": ["Our DFT code, r²SCAN single point with Bader charges (10 atoms, 1,024 k-points, spin-polarised): 24 s on 16 vCPUs (AMD EPYC)."]}}